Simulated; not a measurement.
{"formula": "MgMoNi14", "space_group": "P4/mmm", "property": "relaxed structure and formation energy", "method": {"name": "r²SCAN", "program": "dft", "known_error": "On magnetic metals in our tests, it missed measured formation enthalpies by 0.08 eV per atom and volumes by 2% on average. Its competing phases and elements may have used any of our builds. Put on one zero, their energies agreed within 0.13 meV per atom in nine of ten, but about one magnetic run in fifty ended in another state."}, "notes": ["A learned potential took the relaxation's first steps, and DFT finished it. No distortion of lower symmetry was looked for, except any that an order of spins or orbitals brings, so the crystal may be unstable against one.", "The hull is built from a list of measured and predicted phases of these elements, in the same method. Most of those were relaxed by a learned potential and then loosely by DFT, which in a few left the potential's cell as it was.", "In our tests the cohesive energies of 22 transition metals missed by 0.4 eV per atom on average, and a compound carries its elements' errors in proportion.", "The states at the Fermi level are averaged over about 0.1 eV.", "A label such as Ni1 counts that element's sites, in the structure's order.", "The formation energy is relative to hcp Mg, bcc Mo and ferromagnetic fcc Ni.", "Our list of phases has no other structure of this formula, so none was compared.", "r²SCAN can give a metal moments that are too large, or that the real one lacks, and can choose the wrong order."], "values": {"formation_energy_eV_per_atom": -0.006, "energy_above_hull_meV_per_atom": 39, "cohesive_energy_eV_per_atom": 4.54, "band_gap_eV": 0.0, "states_at_fermi_level_per_eV_per_atom": 0.94, "unenhanced_sommerfeld_coefficient_mJ_per_K2_per_mol_of_atoms": 2.23, "density_g_per_cm3": 8.84, "volume_Å3_per_atom": 11.06, "magnetic_order": "ferromagnetic", "kind_of_order_is_decided_in_this_method": true, "net_moment_μB_per_formula_unit": 6.86, "dimensions_of_bonding": 3, "is_polar": false, "nearest_neighbours_Å": {"Ni–Ni": 2.45, "Mg–Ni": 2.5, "Mo–Ni": 2.5}, "neighbours": {"Mg": "12 Ni (4 at 2.50 and 8 at 2.56 Å) [cuboctahedron]", "Mo": "12 Ni (4 at 2.50 and 8 at 2.53 Å) [cuboctahedron]", "Ni1, Ni2 and Ni3": "12 Ni at 2.45 to 2.50 Å [cuboctahedron]", "Ni4": "2 Mg at 2.50 Å, 2 Mo at 2.50 Å and 8 Ni at 2.54 Å [cuboctahedron]", "Ni5": "10 Ni at 2.45 to 2.54 Å, 1 Mo at 2.53 Å and 1 Mg at 2.56 Å [cuboctahedron]"}, "shortest_distances_of_other_pairs_Å": {"Mg–Mo": 3.54}, "lowest_mixture_of_other_formulas": [{"formula": "Ni", "share_of_atoms": 0.562}, {"formula": "MoNi3", "space_group": "Pmmn", "share_of_atoms": 0.25, "formation_energy_eV_per_atom": -0.054, "structure_is_from": "the Materials Project"}, {"formula": "MgNi2", "space_group": "P6_3/mmc", "share_of_atoms": 0.188, "formation_energy_eV_per_atom": -0.167, "structure_is_from": "the Materials Project"}], "energy_above_that_mixture_meV_per_atom": 39}, "structure": {"cell": {"a": 5.001, "c": 7.072}, "sites": [["Mg", "1a", 0, 0, 0], ["Mo", "1c", 0.5, 0.5, 0], ["Ni", "1b", 0, 0, 0.5], ["Ni", "1d", 0.5, 0.5, 0.5], ["Ni", "2e", 0, 0.5, 0.5], ["Ni", "2f", 0, 0.5, 0], ["Ni", "8r", 0.2523, 0.2523, 0.2586]], "relaxed_in": "r²SCAN", "before_relaxation": {"source": "a calculated one from the Alexandria database", "space_group": "P4/mmm", "cell": {"a": 5.063, "c": 7.136}, "sites": [["Mg", "1a", 0, 0, 0], ["Mo", "1c", 0.5, 0.5, 0], ["Ni", "1b", 0, 0, 0.5], ["Ni", "1d", 0.5, 0.5, 0.5], ["Ni", "2e", 0, 0.5, 0.5], ["Ni", "2f", 0, 0.5, 0], ["Ni", "8r", 0.2527, 0.2527, 0.2581]]}}, "run_times": {"relaxation_and_ground_state": ["The learned potential PET-OMat, first guess at the structure, which DFT may not use (16 atoms): 9 s on 4 vCPUs (Intel Xeon).", "r²SCAN single point, 12 runs (16 atoms): from 9 s (245 k-points, light settings) to 64 s (245 k-points, spin-polarised, light settings) on 4 vCPUs, summing to 5.8 min.", "r²SCAN single point, 11 runs (spin-polarised): from 13 s (32 atoms, 100 k-points, light settings) to 91 s (32 atoms, 588 k-points) on 16 vCPUs, summing to 7.5 min.", "r²SCAN relaxation, 2 runs (spin-polarised): 17 s (16 atoms, 216 k-points, 5 steps) and 2.8 min (32 atoms, 588 k-points, 4 steps) on 16 vCPUs (Intel Xeon).", "r²SCAN single point (16 atoms, 245 k-points, spin-polarised, light settings): 3.8 min on 32 vCPUs (Intel Xeon).", "r²SCAN single point (32 atoms, 96 k-points, spin-polarised, light settings): 2.5 min on 16 vCPUs (Intel Xeon).", "r²SCAN single point with band energies (16 atoms, 1,176 k-points, bands at 144 k-points, spin-polarised): 73 s on 16 vCPUs (Intel Xeon).", "Together these used 6.2 vCPU-hours."]}}